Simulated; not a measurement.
{"formula": "Ra4PbTe5", "space_group": "I4/mmm", "property": "Bader charges", "method": {"name": "r²SCAN+rVV10, with Bader's analysis of the density", "program": "our DFT code", "known_error": "In our tests on over 100 crystals, our DFT code's and VASP's mean charges of an element differed by 0.01 e in the median, and by about 0.3 e at most, in perchlorates, where our DFT code's match a calculation with all the electrons."}, "notes": ["Sites are numbered by element in the order of the structure's list, and are given only where an element's atoms differ by 0.05 e or more.", "A Bader charge is not an oxidation state: in a salt it's usually smaller, and in an alloy it also counts how the atoms share the space.", "Our own script averages the atoms' charges, and gives any maximum of the density on a bond between two like atoms of a non-metal or metalloid to those atoms.", "The values leave out spin–orbit coupling.", "The remaining notes are on the crystal's structure and ground state.", "Nearly all the compounds of Ra from which the hull is built are copies of like elements' compounds, so a missing competing phase is likelier than usual.", "Without spin–orbit coupling, the gap in r²SCAN+rVV10 of a compound of Pb, Bi or Po can be far wider than the real one, as it is in PbTe and Bi₂Te₃.", "With spin–orbit coupling a gap in r²SCAN+rVV10 is usually too narrow, so it needn't be nearer the real one than the gap without."], "structure": {"cell": {"a": 5.021, "c": 35.377}, "sites": [["Ra", "4e", 0, 0, 0.1983], ["Ra", "4e", 0, 0, 0.4027], ["Pb", "2a", 0, 0, 0], ["Te", "2b", 0, 0, 0.5], ["Te", "4e", 0, 0, 0.0947], ["Te", "4e", 0, 0, 0.3002]], "relaxed_in": "r²SCAN+rVV10", "starting_structure": "a guess, made by putting other elements into another crystal's structure, with its cell estimated from like compounds, by learned potentials and a fit to DFT's volumes"}, "values": {"mean_charges_e": {"Ra": 1.43, "Pb": 0.84, "Te": -1.32}, "charges_of_unlike_sites_e": {"Te1": -1.05, "Te2": -1.33, "Te3": -1.44}, "mean_basin_volumes_Å3": {"Ra": 34.0, "Pb": 32.8, "Te": 55.4}}, "ground_state": {"method": "r²SCAN+rVV10", "program": "our DFT code", "energy_above_hull_meV_per_atom": 45, "magnetic_order": "none"}, "run_times": {"this_property": ["Our DFT code, r²SCAN+rVV10 single point with Bader charges (10 atoms, 128 k-points): 74 s on 4 vCPUs (Intel Xeon)."]}}